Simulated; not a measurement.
{"film": "Mo", "face": "Mo(110)", "precursor": "MoO2I2", "co_reactants": ["CO"], "about": "A calculated cycle of thermal atomic layer deposition (ALD), in growth on one face of the film itself, so it says nothing of nucleation on another material. Its values are calculated, and use a measurement only where they say so. The precursor and the process may never have been tried, and volatility wasn't calculated. * marks an adsorbed species, (g) a gas and (s) a solid. Formulas show which atoms are joined, and no multiple bonds.", "caveat": "In rev-vdW-DF2's tests of this slab with Cl, CO and an adatom, a finer k-mesh than the energies' moved an energy of adsorption by up to 0.03 eV (1.5%), a wider cell (where the site was the same) by 0.02 eV (0.8%), and more held layers by 0.02 eV (0.9%), where the percentages are of those energies' mean size.", "series": ["Thermal ALD on Mo(110) with CO, in which the metal's precursor changes", "Thermal ALD on Mo(110) from MoO2I2, in which the co-reactant changes", "Thermal ALD from MoO2I2 and CO, in which the film or its face changes"], "conditions": "MoO2I2 at 10 Pa for 2 s, then CO at 100 Pa for 10 s, each followed by 5 s in vacuum.", "method": {"slab": "The slab was cut from the crystal at rev-vdW-DF2's lattice (a = 3.149 Å), and is 6.7 Å thick, with its lowest 50% of atoms held.", "dft": "Plane-wave PAW DFT in our DFT code. Each adsorbed fragment and each step was calculated alone on a slab about 11 to 14 Å wide. Learned potentials proposed poses and paths, and rev-vdW-DF2 gave the structures and the adsorbates' harmonic vibrations. r²SCAN+rVV10, optB88-vdW and RPBE are single points on those. optB88-vdW is close kin to rev-vdW-DF2, so their agreement shows little. RPBE has no dispersion, and can leave a molecule unbound on those structures, which acts as a false barrier to its landing, so its kinetics means little for bulky precursors.", "network": "The steps were listed by rule: the loss of each ligand, the scissions of small fragments, chosen transfers of H and of ligands, and the ways to volatile products. A step outside that list may be faster. A metal complex or silane that any of our cycles doses is taken only in the pose in which it lands, even where a step makes it on the face. Some have a form that is lower by 0.2 to about 2 eV, so such a step can be far too slow. No step here joins C* to C2*, which can matter. ", "rates": "Harmonic transition-state theory, on the adsorbates' own modes less a saddle's lowest, with those under 50 cm⁻¹ raised to that, and ideal gases with their full entropy. There's no tunnelling, and equivalent paths count once. Diffusion and a molecule's landing in its adsorbed state are assumed to have no barrier. An atom joins or leaves a solid, with no barrier, as a bare adatom. On a flat face a lone one usually lies well above the solid, so the last ligand may leave more easily at a real step or island. A metal atom can also do so with one of the face's O, as at a kink, and in a further run with one halogen. Either can give etching, which may or may not be real. Where DFT's layers of a compound film's own elements, or of Al or Zn, gather into islands, atoms also pass straight between those and the solids, which can speed etching as well as growth, though a step's values are a lone adatom's. Other atoms first have to leave theirs.", "simulation": "Our own mean-field rate equations, with 15 sites a nm² and nothing fitted to measurements, ran from the clean face for up to 100 cycles. Residues can go on building up for thousands, so even a growth that isn't marked as still changing may later fall, or stop. By-products never return, one with a metal, Si or B but no C or H leaves no faster than its vapour pressure in that functional allows (where it isn't also a reactant, and the calculated solids and 100 Pa of O2 can make it up; RPBE's is often many powers of ten above the others', and can give false etching), and the face keeps its structure. In a cycle, residues stay on top and block the face, and a solid that their chemical potentials favour is only noted. The precursor was also run by itself, on the steps that all its cycles on this face share, and once more with its metal's carbides, nitrides, oxides and phosphides free to grow and one atomic layer of the film within reach. Any carbon of its own can also become graphite, with no barrier, in a third such run, and in no other. In those three its own O, and its N except on a nitride, are crowded as its other fragments are. No other solid has a surface of its own, so the model can miss the growth of an oxide that ends a real window. The cycles ended sooner only where they repeated exactly, or were very slow to integrate. Any others are marked as still changing if their deposit varied by over 5% plus 0.005 atoms a nm² in the last 30, unless they swing. A swing's mean can depend on the time steps. Bare foreign adatoms that are under 1e-20 a site name no solid, unless the face also holds islands of them, or bare carbon chains. A gas whose solids weren't calculated is assumed to have another halide's vapour pressure: MoOI4 takes MoOBr4's. In rev-vdW-DF2 at 300 °C, 37 pairs of one metal's like chlorides, bromides and iodides, of which at least one was under 100 Pa, differed by a mean 0.8 powers of ten (6% of the free energy of vaporisation), and Mo's and Rh's fluorides by up to 4.", "crowding": "A fragment's binding weakens as in DFT's layers of it, or of one with the same two or more atoms other than H, and steeply beyond the densest, which a small cell can make too sharp for a large ligand. Any other, and NH3, is raised by the layer's spreading pressure times its van der Waals footprint, and if it's volatile by at most its binding. Any attraction in DFT's layers is left out, unless single atoms gather into islands. A gas with a calculated vapour pressure counts as volatile above 1e-4 Pa, a sharp switch that can itself start or stop the growth. Only this cycle's own layers lend their curves, so another cycle on this face may crowd the same fragment differently. A molecule that may lie on top of the layer takes almost no room, so one that evaporates slowly can pile up past a layer. A metal complex's saddle is raised as its reactants are, and any other by the mean of its two sides. There are no hydrogen bonds between unlike species, so NH3 and H2O are hindered too much. In 5678 of our rev-vdW-DF2 calculations of a fragment or a saddle in a layer of another, made after this rule was chosen, the mean rise was 0.52 eV, and 0.80 eV by this rule, whose mean error was 0.50 eV (77% of the rises' mean size). 40% of those layers were of O, CO, Cl or F, and 75% on pure metals. A full layer can jam, since a step's products need their whole size in it, which can give a false lack of growth. Growth can be very sensitive to those sizes: making one residue 7% smaller cut one cycle's a hundredfold, and giving fragments that differ only in H their own sizes, in place of one, moved some onsets by over 200 K, in several functionals alike. The model also assumes that H crowds only H, that bare metal atoms crowd only each other, that a co-reactant's own O, N, halogen, Si, B, Al or Zn species crowd only each other (but for O beside a halide or oxide precursor), and that all the rest crowd each other. In DFT's layers those groups do crowd each other. The assumption stands in for a real layer's defects and for reactions on top of it, so the groups' amounts can add up to more than a real face holds. One further run has a single group."}, "checks_against_measurements": ["This model missed our pass mark against published processes (70% of each outcome right, and temperatures within 50 K, better than guessing their median and 75% in order). So did an earlier version, whose cases guided its changes. It ran at its own doses, on flat faces, and is fitted to no case, but wasn't built blind to any. Growth counted, self-limited or not, at any temperature that the paper tried, unless one foreign solid stayed favoured. The figures are rev-vdW-DF2's. Its new cases are too few for a pass. Of 6 processes that grew the metal, it grew it in 3, but all of those are just old cases with one more dose. In 6 that grew an oxide or a nitride, it grew no metal, but nothing else either. For 7 precursors, its temperatures of decomposition were a mean 219 K from the published ones (42% of the absolute temperature; +162 K with its sign), or 120 K (23%; +40 K) if their carbon can become graphite, against 85 K for guessing their median. Many of the published ones are only upper bounds, and one is disputed. On the old cases, which are no test of the changes, it grew the metal in 19 of the 24 that did (RPBE in 4, and rev-vdW-DF2 in 2 if every adsorbate crowds every other), and wrongly in 3 of the 11 that didn't. It was off by 78 K (16%; +58 K) in 18 lowest reported temperatures of growth, against 47 K for guessing, and by 267 K (50%; +255 K) in 8 of decomposition, or 126 K (24%; +37 K) with graphite, against 86 K. Temperatures outside 50 to 650 °C count as those ends, and without graphite 9 of the 15 precursors didn't decompose below 650 °C. Most of the processes that grew the metal burn the ligands of Ru, Rh or Ir, and none confirms the model's growth from a chloride, or of a silicide or an aluminide.", "Against the tabulated enthalpies of 26 whole reactions of 12 precursors (halides, carbonyls and RuO₄), for each molecule of precursor, the mean absolute error was 1.57 eV (47% of the mean size) in rev-vdW-DF2, 1.59 (47%) in r²SCAN+rVV10, 1.94 (57%) in optB88-vdW and 1.76 (52%) in RPBE. Every one was too far uphill in every method, so the methods' spread doesn't show this error. VASP repeated three of them in all but RPBE, and was a further 0.05 to 0.36 eV uphill (2% to 13% of the error). In rev-vdW-DF2, 93 differences between them of over 0.3 eV (5.1 on average) were 15% off, and 95% had the right sign. So rev-vdW-DF2 missed our pass mark (0.5 eV and 15%). For 3 that burn two precursors' ligands, the mean absolute error was 5.53 eV (8.9% of the mean size) in rev-vdW-DF2, 4.46 (7.1%) in r²SCAN+rVV10, 5.67 (9.1%) in optB88-vdW and 4.88 (7.8%) in RPBE. So rev-vdW-DF2 missed our pass mark (the same).", "Against 15 barriers of small molecules on Ru, Rh, Ir and NiAl, derived from measurements (three are those of functionals that match molecular beams, one of them RPBE), the mean absolute error was 0.41 eV (46% of the mean size) in rev-vdW-DF2, 0.50 (55%) in r²SCAN+rVV10, 0.35 (39%) in optB88-vdW and 0.16 (18%) in RPBE. On average rev-vdW-DF2 put the 7 from the gas 0.56 eV (77%) too low, the 5 splittings on the surface 0.29 eV (31%) too low and the 3 recombinations 0.28 eV (22%) too high. In rev-vdW-DF2, 29 differences between them of over 0.2 eV (0.87 on average) were 58% off, and 86% had the right sign. So rev-vdW-DF2 missed our pass mark (0.2 eV and 25%, with differences under 50% off and 85% right in sign). RPBE met it. Trends between faces are barely tested. No measured case had a halogen, a precursor or a large ligand, or was on Mo or a silicide.", "Against 9 binding energies of H, O and small molecules on Ru, Rh and Ir, derived from measurements, the mean absolute error was 0.33 eV (29% of the mean size) in rev-vdW-DF2, 0.49 (43%) in r²SCAN+rVV10, 0.33 (29%) in optB88-vdW and 0.29 (25%) in RPBE. In rev-vdW-DF2, all of them were too strong. RPBE's error is mostly that of NH₃ and two alkanes, which it binds too weakly or not at all. In rev-vdW-DF2, 7 differences between them of over 0.2 eV (0.61 on average) were 25% off, and 100% had the right sign. So rev-vdW-DF2 missed our pass mark (0.2 eV and 25%, with differences under 50% off and 85% right in sign). Trends between faces are barely tested. No measured case had a halogen, a precursor or a large ligand, or was on Mo or a compound."], "this_network": {"fragments": 29, "steps": {"with a saddle": 28, "dropped, since a fragment of theirs falls apart by itself": 4}, "layers": 5}, "how_steps_are_given": "Each functional's list is the reaction energy and the barrier (electronic, in eV), and log10 of the rate constant per second at 200, 300 and 400 °C. All are for the bare face, and count from reactants that lie apart, so crowding changes them. A rate is the constant times each reactant's coverage, and a landing's is for one site at its dose's pressure. The bonds and the prefactor are rev-vdW-DF2's, and the prefactor goes with the electronic barrier at 300 °C. The lists of fastest steps rank only scissions, chosen transfers and desorption, and not additions or most other reverse steps, which may be faster.", "cycle": {"simulation": "rev-vdW-DF2's at 450 °C", "outcome": "self-limited growth, with solid C favoured", "its last cycle's balance for each Mo atom, to two figures, without traces but with side reactions, which an endless supply of gas can make huge": "3.5 MoO2I2(g) + 4.5 CO(g) → Mo(s) + 0.71 MoOI3(g) + 1.8 MoOI2(g) + 4.5 CO2(g) + 0.52 I2(g) + 0.25 I(g)", "doubt": "For its gases to leave at 450 °C, the model's crowding has to weaken their binding: MoOI2's by at least 3.3 eV, MoOI3's by at least 4.0 eV, I2's by at least 2.8 eV and I's by at least 1.6 eV. On a real face they may stay, or react in another way.", "route": "One closed route along that cycle's net flows, for one unit of Mo. Others run beside it, so its net reaction needn't be the balance.", "net": {"reaction": "MoO2I2(g) + 2 CO(g) → Mo(s) + 2 CO2(g) + I2(g)", "electronic energy, and free energy at 200, 300 and 400 °C with each gas at 1 bar, in eV": {"rev-vdW-DF2": [-0.94, -0.51, -0.44, -0.38], "r²SCAN+rVV10": [-0.99, -0.55, -0.48, -0.42], "optB88-vdW": [-0.65, -0.22, -0.15, -0.08], "RPBE": [-0.5, -0.06, 0.0, 0.07]}, "agreement": "The functionals disagree on the sign at 300 °C, where they differ by up to 0.48 eV, or 179% of its mean size.", "by_other_methods": {"about": "Enthalpy at 298 K, partly from measurement. The gases and the solid's free atoms are in each method, in Gaussians, with rev-vdW-DF2's vibrations. The atoms condense by their elements' measured enthalpies of sublimation (CRC Handbook, 2000), and a compound forms from its elements in rev-vdW-DF2. It has no spin–orbit coupling, whose lowering of a heavy atom would put deposition further downhill. No rate or simulation uses it. Against the tabulated enthalpies of 12 reductions of gaseous halides and oxides by H₂, the mean absolute error was 0.46 eV (20% of the mean size) in ωB97M-V, 0.55 (23%) in ωB97M(2) and 0.35 (15%) in CCSD(T). So ωB97M-V missed our pass mark (0.5 eV and 15%). On the 26 reactions by which the slabs' methods were checked, the mean absolute error was 0.72 eV (21% of the mean size) in ωB97M-V, 0.85 (25%) in ωB97M(2) and 0.32 (9.4%) in CCSD(T). On the 3 that burn ligands, the mean absolute error was 1.68 eV (2.7% of the mean size) in ωB97M-V, 1.68 (2.7%) in ωB97M(2) and 0.32 (2.1%) in CCSD(T) (on the 1 that gave a value). No scored case had Rh or Ir.", "enthalpy_at_25_°C_eV": {"CCSD(T)": -1.04, "ωB97M-V": -1.87, "ωB97M(2)": -0.71}}}, "doses": [{"dose": "MoO2I2", "sum": "MoO2I2(g) → Mo(s) + I2(g) + 2 O*", "steps": [{"step": "MoO2I2(g) → MoO2I2*", "rev-vdW-DF2": [-6.28, 0.0, 3.6, 3.6, 3.5], "r²SCAN+rVV10": [-7.0, 0.0, 3.6, 3.6, 3.5], "optB88-vdW": [-6.14, 0.0, 3.6, 3.6, 3.5], "RPBE": [-4.01, 0.0, 3.6, 3.6, 3.5]}, {"step": "MoO2I2* → MoO2I* + I*", "rev-vdW-DF2": [-0.36, 0.35, 9.0, 9.6, 10.1], "r²SCAN+rVV10": [-0.3, 0.39, 8.6, 9.3, 9.8], "optB88-vdW": [-0.38, 0.29, 9.6, 10.2, 10.5], "RPBE": [-0.38, 0.33, 9.2, 9.8, 10.3], "bonds_at_the_saddle": "Mo–I 3.85 Å", "log10_prefactor": 12.7}, {"step": "MoO2I* → MoO2* + I*", "rev-vdW-DF2": [-0.18, 0.1, 11.1, 11.3, 11.4], "r²SCAN+rVV10": [-0.19, 0.12, 10.9, 11.1, 11.3], "optB88-vdW": [-0.18, 0.08, 11.4, 11.5, 11.6], "RPBE": [-0.21, 0.06, 11.5, 11.6, 11.7], "bonds_at_the_saddle": "Mo–I 4.12 Å", "log10_prefactor": 12.2}, {"step": "MoO2* → MoO* + O*", "rev-vdW-DF2": [0.02, 10.8, 11.1, 11.3], "r²SCAN+rVV10": [-0.01, 10.8, 11.1, 11.3], "optB88-vdW": [-0.01, 0.15, 11.0, 11.3, 11.5], "RPBE": [-0.07, 0.07, 11.8, 11.9, 12.0], "bonds_at_the_saddle": "Mo–O 3.15 Å", "log10_prefactor": 12.6}, {"step": "MoO* → Mo(s) + O*, as at a kink, with no saddle by assumption", "reaction_energy_eV": {"rev-vdW-DF2": -1.58, "r²SCAN+rVV10": -1.63, "optB88-vdW": -1.51, "RPBE": -1.52}}, {"step": "2 I* → I2(g)", "note": "No minimum was found for I2*, whose pieces stand for it.", "rev-vdW-DF2": [5.32, 5.32, -40.1, -30.4, -23.6], "r²SCAN+rVV10": [5.81, 5.81, -45.2, -34.6, -27.2], "optB88-vdW": [5.26, 5.26, -39.4, -29.8, -23.1], "RPBE": [4.28, 4.28, -29.0, -21.2, -15.8], "log10_prefactor": 16.4}]}, {"dose": "CO", "sum": "2 CO(g) + 2 O* → 2 CO2(g)", "steps": [{"step": "CO(g) → CO*", "times": "2", "rev-vdW-DF2": [-1.97, 0.0, 5.2, 5.1, 5.1], "r²SCAN+rVV10": [-2.17, 0.0, 5.2, 5.1, 5.1], "optB88-vdW": [-1.91, 0.0, 5.2, 5.1, 5.1], "RPBE": [-1.45, 0.0, 5.2, 5.1, 5.1]}, {"step": "CO* + O* → CO2*", "times": "2", "rev-vdW-DF2": [1.47, 1.74, -5.9, -2.7, -0.4], "r²SCAN+rVV10": [1.56, 1.86, -7.2, -3.8, -1.3], "optB88-vdW": [1.51, 1.76, -6.1, -2.8, -0.5], "RPBE": [1.58, 1.77, -6.2, -2.9, -0.6], "bonds_at_the_saddle": "C–O 1.66 Å", "log10_prefactor": 12.6}, {"step": "CO2* → CO2(g)", "times": "2", "rev-vdW-DF2": [1.55, 1.55, 0.1, 3.0, 5.0], "r²SCAN+rVV10": [1.77, 1.77, -2.2, 1.0, 3.3], "optB88-vdW": [1.54, 1.54, 0.2, 3.1, 5.1], "RPBE": [0.58, 0.58, 10.5, 11.6, 12.3], "log10_prefactor": 16.7}]}]}, "competing_reactions": {"fastest_steps_of_each_reactant_and_ligand": {"MoO2I2*": [{"step": "MoO2I2* → MoO2* + 2 I*, with no saddle by assumption", "note": "Many starts of MoO2I2* fell apart as they relaxed on the learned potential PET-MAD, so the simulation lets it split and rejoin with no saddle, beside any path that has one. DFT didn't test that.", "reaction_energy_eV": {"rev-vdW-DF2": -0.54, "r²SCAN+rVV10": -0.49, "optB88-vdW": -0.56, "RPBE": -0.6}}, {"step": "MoO2I2* → MoO2I* + I*", "values": "as above"}, {"step": "MoO2I2* → MoOI2* + O*", "rev-vdW-DF2": [-0.27, 0.42, 8.5, 9.2, 9.8], "r²SCAN+rVV10": [-0.24, 0.45, 8.2, 9.0, 9.6], "optB88-vdW": [-0.32, 0.4, 8.7, 9.4, 10.0], "RPBE": [-0.33, 0.38, 8.9, 9.6, 10.1], "bonds_at_the_saddle": "Mo–O 2.69 Å", "log10_prefactor": 12.9}, {"step": "MoO2I2* → MoO2I2(g)", "rev-vdW-DF2": [6.28, 6.28, -47.5, -35.9, -27.9], "r²SCAN+rVV10": [7.0, 7.0, -55.2, -42.3, -33.3], "optB88-vdW": [6.14, 6.14, -46.0, -34.7, -26.9], "RPBE": [4.01, 4.01, -23.3, -16.0, -10.9], "log10_prefactor": 19.3}], "CO*": [{"step": "CO* → C* + O*", "rev-vdW-DF2": [-1.73, 0.83, 3.9, 5.4, 6.4], "r²SCAN+rVV10": [-1.88, 0.9, 3.1, 4.7, 5.8], "optB88-vdW": [-1.71, 0.82, 4.0, 5.4, 6.4], "RPBE": [-1.4, 1.03, 1.8, 3.6, 4.9], "bonds_at_the_saddle": "C–O 1.88 Å", "log10_prefactor": 12.7}, {"step": "CO* → CO(g)", "rev-vdW-DF2": [1.97, 1.97, -4.7, -1.1, 1.4], "r²SCAN+rVV10": [2.17, 2.17, -6.7, -2.8, -0.1], "optB88-vdW": [1.91, 1.91, -4.0, -0.5, 1.8], "RPBE": [1.45, 1.45, 0.9, 3.5, 5.3], "log10_prefactor": 16.2}]}, "the_precursor_alone": {"about": "One dose and purge of the precursor on the clean face at 400 °C, in rev-vdW-DF2's simulation.", "gases_given_off_less_taken_up_per_nm2": {"MoO2I2(g)": -11, "MoOI3(g)": 7.0, "I2(g)": 0.067, "MoOI2(g)": 0.014}, "left_on_each_nm2": {"O*": 14}, "doubt": "For its gases to leave at 400 °C, the model's crowding has to weaken their binding: MoOI3's by at least 4.2 eV. On a real face they may stay, or react in another way.", "one_of_its_routes": "MoO2I2(g) → 1/3 Mo(s) + 2/3 MoOI3(g) + 4/3 O*", "steps": [{"step": "MoO2I2(g) → MoO2I2*", "values": "as above"}, {"step": "MoO2I2* → MoOI2* + O*", "times": "2/3", "values": "as above"}, {"step": "MoO2I2* → MoO2* + 2 I*, with no saddle by assumption", "times": "1/3", "values": "as above"}, {"step": "MoOI2* + I* → MoOI3*", "times": "2/3", "rev-vdW-DF2": [0.24, 0.45, 7.8, 8.6, 9.2], "r²SCAN+rVV10": [0.24, 0.51, 7.1, 8.1, 8.7], "optB88-vdW": [0.25, 0.44, 7.9, 8.7, 9.3], "RPBE": [0.32, 0.48, 7.4, 8.3, 9.0], "bonds_at_the_saddle": "Mo–I 3.12 Å", "log10_prefactor": 12.5}, {"step": "MoOI3* → MoOI3(g)", "times": "2/3", "rev-vdW-DF2": [6.97, 6.97, -54.2, -41.4, -32.4], "r²SCAN+rVV10": [7.53, 7.53, -60.1, -46.3, -36.6], "optB88-vdW": [6.79, 6.79, -52.3, -39.8, -31.1], "RPBE": [4.58, 4.58, -28.7, -20.4, -14.5], "log10_prefactor": 19.9}, {"step": "MoO2* → MoO* + O*", "times": "1/3", "values": "as above"}, {"step": "MoO* → Mo(s) + O*, as at a kink, with no saddle by assumption", "times": "1/3", "values": "as above"}]}, "by_thermodynamics": {"about": "Each reactant's most favourable overall reaction by itself or with the film, whatever its rate, among the calculated solids and this network's gases, by rev-vdW-DF2's free energy at 300 °C.", "MoO2I2": {"reaction": "Mo(s) + MoO2I2(g) → MoI2(s) + MoO2(s)", "electronic energy, and free energy at 200, 300 and 400 °C with each gas at 1 bar, in eV": {"rev-vdW-DF2": [-2.69, -1.48, -1.24, -1.01], "r²SCAN+rVV10": [-3.13, -1.92, -1.68, -1.45], "optB88-vdW": [-2.95, -1.74, -1.5, -1.27], "RPBE": [-0.73, 0.47, 0.71, 0.95]}, "agreement": "The functionals disagree on the sign at 300 °C, where they differ by up to 2.39 eV, or 186% of its mean size."}, "CO": {"reaction": "5/2 Mo(s) + CO(g) → Mo2C(s) + 1/2 MoO2(s)", "electronic energy, and free energy at 200, 300 and 400 °C with each gas at 1 bar, in eV": {"rev-vdW-DF2": [-2.99, -2.08, -1.9, -1.72], "r²SCAN+rVV10": [-3.11, -2.2, -2.02, -1.84], "optB88-vdW": [-3.01, -2.11, -1.92, -1.74], "RPBE": [-2.06, -1.16, -0.97, -0.79]}, "agreement": "The functionals agree on the sign at 300 °C, where they differ by up to 1.05 eV, or 62% of its mean size."}}, "decomposition_in_the_gas": {"method": "Single points in Gaussian bases in our DFT code, on PBE0-D3(BJ) structures, for the single steps that a search with the learned potential OrbMol-v2 found likeliest. Saddles have transition-state theory's rates, and bonds that break without one a ceiling, from rejoining at every collision. The rates are for 10 Pa of the vapour in 100 Pa of N2, and are forward ones alone, so less is lost where the products rejoin. Surfaces, chains and routes of several steps aren't counted, and can be far faster. Against 5 measured rates of silanes' and aluminium alkyls' eliminations at high pressure, the rates were off by a mean factor of 18.1 in ωB97M-V, 19.8 in PBE0-D3(BJ) and 86.0 in r²SCAN-D4. As free-energy barriers, in ωB97M-V, 8 differences between them of over 0.2 eV (0.68 on average) were 29% off, and 100% had the right sign. So ωB97M-V missed our pass mark (tenfold, with differences under 50% off and 85% right in sign). No transition metal's rate was checked, nor the slowing at low pressure. These rates aren't in the simulation.", "MoO2I2": {"fastest_at_400_°C": "MoO2I2 → MoO2I + I", "log10 of a ceiling on the calculated channels' forward rate per second at 200, 300 and 400 °C": {"ωB97M-V": [-12.8, -8.4, -5.3], "PBE0-D3(BJ)": [-15.4, -10.5, -7.0], "r²SCAN-D4": [-16.6, -11.4, -7.8], "ωB97M(2)": [-16.1, -11.0, -7.5], "CCSD(T)": [-15.3, -10.3, -6.9]}}, "CO": {"fastest_at_400_°C": "CO → C + O", "log10 of a ceiling on the calculated channels' forward rate per second at 200, 300 and 400 °C": {"ωB97M-V": [-111.6, -90.9, -76.4], "PBE0-D3(BJ)": [-109.4, -89.1, -74.9], "r²SCAN-D4": [-109.3, -89.1, -74.8], "ωB97M(2)": [-111.2, -90.6, -76.1], "CCSD(T)": [-109.4, -89.2, -74.9]}}}}, "simulated_growth": {"about": "Simulated every 25 °C. Growth is the metal's atoms a nm² in the last cycle, and counts from 0.15. It's unlimited, as in chemical vapour deposition, if it's over 30 or if a dose of the precursor by itself still deposits over a quarter as much after 200 to 1,900 s of it, on the shared steps, which lack any traps or routes that this cycle's add. That deposit may then still be changing, by tenfold or more. What one reactant deposits otherwise is named at about that share, and etching is a net loss of the metal. Such rates assume an endless supply of gas. Self-limited growth needn't be saturated, since the cycle may clear the residues that stop a reactant by itself. A window is where growth is self-limited, the metal's share of the deposit is within 9 at.% of the film's, the precursor doesn't go on depositing with its residues, and no foreign solid is named. One is named only if it's favoured at the end of every dose (in unlimited growth, of the precursor's), among the elements and the incomplete set of compounds, nearly all binary, that were calculated. The face also has to hold over one atom a nm² of each of its foreign elements, even if only in whole ligands, so a solid may be favoured within a window too. Of several, the one that gains most for each of its atoms is named, though another may be more stable. Wherever growth passed those tests as self-limited, up to five cycles were also run with the precursor's dose 100 times as long, and likewise with that of any co-reactant with Al or Zn. The precursor's part of a deposit is its metal, and that co-reactant's is all the rest. Unless that part was then under 4.5 atoms a nm², or under 7.5 times the usual growth, whole runs followed with the dose 10 and 100 times as long, and one that swings gives its mean. A rise from one length to the next is steep if each usual dose's length adds over 0.15 atoms a nm², and over a quarter of the usual growth. Growth doesn't count as self-limited where that part passes 45 atoms a nm² (80 for the precursor on a metal, with a co-reactant of Si or B, or with one of Al or Zn where the precursor alone deposits under 0.15) with or after a steep rise, even if it then levels off. Where the hundredfold dose gave under 45, but over 13.5 and over 22.5 times the usual growth, a dose 1,000 times as long was run too, which counts only if its own rise is steep. All those runs start from the clean face, which a longer dose can poison sooner, so a rise can be missed. The amounts are given up to 400 °C, and not for the further runs. All four functionals put every checked deposition from a halide, a carbonyl or RuO4 too far uphill, by about half of its enthalpy's mean size, so a lack of growth, or etching, may be false even where they agree.", "doubt": "MoO2I leaves as fast as its vapour pressure in the model allows at 500 °C in rev-vdW-DF2. That rate is an upper bound, and the pressure can be several powers of ten off, so any etching, onset or end of growth there is unsure. In rev-vdW-DF2 MoO2I2's dose is over 10,000 times its vapour pressure at 50 to 75 °C, so it would probably just condense there. The model doesn't let it, so any growth there may be false. Near or below the simulated amounts of O*, DFT's layers rebuild the face or react, so their saturation is unsure, and a real face may go on reacting.", "rev-vdW-DF2": {"outcomes": {"50 to 75 °C": "no growth of Mo, with solid MoO2 favoured", "100 to 175 °C": "no growth of Mo", "200 to 425 °C": "no growth of Mo, with solid C favoured", "450 to 475 °C": "self-limited growth, with solid C favoured", "500 to 650 °C": "self-limited growth"}, "°C": [100, 150, 200, 250, 300, 350, 400], "Mo in a cycle": [0, 0, 0.048, 0, 0, 0, 0.0064], "Mo from the precursor alone": [0, 0, 0, 0, 0.0086, 0, 0], "still_changing_in_the_last_cycle": "200 °C", "at_400_°C_where_the_cycles_give_no_growth": {"left_on_each_nm2": {"C2*": 5.1, "O*": 3.3, "C*": 0.75}}}, "r²SCAN+rVV10": {"outcomes": {"50 to 125 °C": "no growth of Mo, with solid MoO2 favoured", "150 to 225 °C": "no growth of Mo", "250 to 500 °C": "no growth of Mo, with solid C favoured", "525 to 550 °C": "no growth of Mo", "575 to 650 °C": "self-limited growth"}, "°C": [100, 150, 200, 250, 300, 350, 400], "Mo in a cycle": [0, 0, 0, 0.012, 0, 0, 0], "Mo from the precursor alone": [0, 0, 0, 0.027, 0, 0, 0], "at_400_°C_where_the_cycles_give_no_growth": {"left_on_each_nm2": {"O*": 6.8, "C2*": 3.6, "C*": 0.28}, "most_limiting_step": "CCO* → C2* + O*, in the dose and purge of CO. Its barrier on the bare face is 0.51 eV. Made ten times faster both ways, it raises the growth a few cycles later from 0.0021 to 0.0061, the most of 14 tried that pile up no residue. Over the last 20 of 200 more cycles the mean growth is 0.006 with that haste, and 0.0014 without."}}, "optB88-vdW": {"outcomes": {"50 to 150 °C": "no growth of Mo, with solid MoO2 favoured", "175 °C": "no growth of Mo", "200 to 425 °C": "no growth of Mo, with solid C favoured", "450 °C": "self-limited growth, with solid C favoured", "475 to 650 °C": "self-limited growth"}, "°C": [100, 150, 200, 250, 300, 350, 400], "Mo in a cycle": [0, 0, 0, 0, 0, 0.0066, 0.038], "Mo from the precursor alone": [0, 0, 0.012, 0.025, 0, 0, 0], "still_changing_in_the_last_cycle": "200 °C", "earlier_cycles_that_did_grow_where_the_last_doesn't,_if_ten_or_more": {"75 °C": 10}, "at_400_°C_where_the_cycles_give_no_growth": {"left_on_each_nm2": {"O*": 7.2, "C2*": 3.1, "C*": 0.71}}}, "RPBE": {"outcomes": {"50 to 450 °C": "no growth of Mo", "475 to 650 °C": "self-limited growth"}, "°C": [100, 150, 200, 250, 300, 350, 400], "Mo in a cycle": [0, 0, 0, 0, 0, 0.019, 0.063], "Mo from the precursor alone": [0, 0, 0, 0, 0, 0, 0], "at_400_°C_where_the_cycles_give_no_growth": {"left_on_each_nm2": {"O*": 14}, "most_limiting_step": "CO* + O* → CO2*, in the dose and purge of CO. Its barrier on the bare face is 1.77 eV. Made ten times faster both ways, it raises the growth a few cycles later from 0.063 to 0.65, the most of 12 tried that pile up no residue. Over the last 20 of 200 more cycles the mean growth is 0.64 with that haste, and 0.063 without."}}, "rev-vdW-DF2, if every adsorbate crowds every other": {"50 to 75 °C": "no growth of Mo, with solid MoO2 favoured", "100 to 175 °C": "no growth of Mo", "200 to 425 °C": "no growth of Mo, with solid C favoured", "450 to 475 °C": "self-limited growth, with solid C favoured", "500 to 650 °C": "self-limited growth"}, "rev-vdW-DF2, if a metal atom can join or leave the film with one halogen, as at a kink": {"50 to 75 °C": "no growth of Mo, with solid MoO2 favoured", "100 to 175 °C": "no growth of Mo", "200 to 425 °C": "no growth of Mo, with solid C favoured", "450 to 475 °C": "self-limited growth, with solid C favoured", "500 to 650 °C": "self-limited growth"}}, "one_simulated_cycle": {"about": "Cycle 100 of rev-vdW-DF2's simulation at 450 °C, on each nm². Only the largest amounts are given.", "doses": [{"dose": "MoO2I2", "gases_given_off_less_taken_up": {"MoO2I2(g)": -0.83, "CO(g)": 0.53, "MoOI2(g)": 0.42, "I2(g)": 0.12, "I(g)": 0.061}, "left_after_its_purge": {"O*": 8.9, "C2*": 2.2, "C*": 0.86}}, {"dose": "CO", "gases_given_off_less_taken_up": {"CO(g)": -1.6, "CO2(g)": 1.1}, "left_after_its_purge": {"O*": 8.3, "C2*": 2.4, "C*": 0.9}}]}, "simulated_window_up_to_400_°C": {"rev-vdW-DF2": "none", "r²SCAN+rVV10": "none", "optB88-vdW": "none", "RPBE": "none", "agreement": "No functional has one.", "rev-vdW-DF2, if every adsorbate crowds every other": "none", "rev-vdW-DF2, if a metal atom can join or leave the film with one halogen, as at a kink": "none"}}